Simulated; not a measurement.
{"fragment": "Ru(cyclo[C(CH2CH2)CHCHCHCH])", "formula": "RuC7H8", "face": "Ru(10-11)", "about": "Part of a network of reactions for the thermal atomic layer deposition of Ru on itself. The slab was cut from the crystal at rev-vdW-DF2's lattice (a = 2.711, c = 4.276 Å), and is 6.5 Å thick, with its lowest 50% of atoms held. In rev-vdW-DF2 its surface energy is 10% above that of the lowest face that was tried, (0001). In rev-vdW-DF2's tests of this slab with Cl, CO and an adatom, a finer k-mesh than the energies' moved an energy of adsorption by up to 0.02 eV (1.0%), a wider cell (where the site was the same) by 0.008 eV (0.4%), and more held layers by 0.09 eV (4.8%), where the percentages are of those energies' mean size.", "method": "Plane-wave PAW DFT. rev-vdW-DF2 made the structures and vibrations, from starts that learned potentials proposed, and r²SCAN+rVV10, optB88-vdW and RPBE are single points on those structures. optB88-vdW is close kin to rev-vdW-DF2, so their agreement shows little, and RPBE has no dispersion, so it binds large fragments too weakly. A star marks what is adsorbed. Each fragment is alone in its cell on a clean face, where a film that grows is crowded and rough. Energies are electronic, with no zero-point energy unless they say so. The slab is Ru56, with its lowest 28 atoms held, in a cell of 0.93 nm² by 22.5 Å, with a dipole correction. Its k-mesh is 2×2 shifted for structures and 3×3 for energies, which are extrapolated from a Gaussian smearing of 0.2 eV. Each energy had a search for lower electronic states. rev-vdW-DF2's also tested for a magnet, and the other methods have spin only where it found one. Free molecules and solids were relaxed in rev-vdW-DF2 too, in cells and meshes of their own, and each method has one cutoff for them and the slab. Atoms count as bonded within 1.22 times the sum of their covalent radii plus 0.1 Å, and hollows of different stacking aren't told apart. Wavenumbers are with the slab held still, so by the reduced mass the stretch of a bond to one of its atoms is too low, by up to about half where that atom is much the lighter.", "search": "The learned potential PET-MAD relaxed 112 starts, which were made by docking it at random sites. It then tried 96 changes to the lowest. Another learned potential relaxed 144 more starts. DFT relaxed 5 of the proposed structures.", "known_errors": ["Against 9 binding energies of H, O and small molecules on Ru, Rh and Ir, derived from measurements, the mean absolute error was 0.33 eV (29% of the mean size) in rev-vdW-DF2, 0.49 (43%) in r²SCAN+rVV10, 0.33 (29%) in optB88-vdW and 0.29 (25%) in RPBE. In rev-vdW-DF2, all of them were too strong. RPBE's error is mostly that of NH₃ and two alkanes, which it binds too weakly or not at all. In rev-vdW-DF2, 7 differences between them of over 0.2 eV (0.61 on average) were 25% off, and 100% had the right sign. So rev-vdW-DF2 missed our pass mark (0.2 eV and 25%, with differences under 50% off and 85% right in sign). Trends between faces are barely tested. No measured case had a halogen, a precursor or a large ligand, or was on Mo or a compound.", "In all 26 whole reactions that were checked against tabulated enthalpies (of metal halides, carbonyls and RuO₄), all four methods put the way from the gaseous precursor to the film too far uphill, by a mean 1.6 to 1.9 eV a molecule (47% to 57% of the mean size). Their spread doesn't show this error, and how it's shared among the steps is unknown.", "A random 75 early fragments were searched again, about three times as hard and from another seed. In rev-vdW-DF2 that found a state over 0.1 eV lower (3% of a mean formation energy) in 6 of them, by at most 0.8 eV. The larger ones among them had had about 50 to 65 starts on PET-MAD, where later ones have 112."], "first_starts_that_became_something_else_on_PET-MAD": {"Ru(CH2CH2CCHCHCHCH)*": 2, "Ru([CH]1[CH][CH]2[CH][C]1[CH2][CH2]2)*": 1, "Ru(cyclo[C(CH2CH2)CHCCCH])* + 2 H*": 1}, "formation_energy_eV": {"reaction": "Ru(solid) + 7 CH4(g) → Ru(cyclo[C(CH2CH2)CHCHCHCH])* + 10 H2(g)", "rev-vdW-DF2": 5.63, "r²SCAN+rVV10": 6.24, "optB88-vdW": 5.64, "RPBE": 7.83, "range": "2.20 eV, 35% of their mean size (0.61 eV without RPBE)", "signs": "agree"}, "in_rev-vdW-DF2": {"bonded": "Ru to 4 Ru; C to 2 Ru; H to 1 Ru", "bonds_to_the_slab_Å": {"Ru1–Ru(s)": [2.47, 2.51, 2.58, 2.59], "C2–Ru(s)": [2.19, 2.39], "H3–Ru(s)": [2.0]}, "own_bonds_Å": {"C2–H3": 1.15, "C2–C5": 1.54, "Ru1–C8": 2.3, "C5–C8": 1.5, "Ru1–C9": 2.26, "C8–C9": 1.44, "Ru1–C11": 2.24, "C9–C11": 1.43, "Ru1–C13": 2.25, "C11–C13": 1.43, "Ru1–C15": 2.28, "C8–C15": 1.43, "C13–C15": 1.43}, "bader_charge_e": -0.18, "bader_charges_e": {"Ru1": 0.24, "C2": -0.27, "C5": 0.07, "C8": -0.07, "C9": -0.11, "C11": -0.1, "C13": -0.1, "C15": -0.11}, "work_function_eV": {"clean": 5.2, "with_it": 4.19}, "d_band_centre_of_the_bonded_atoms_when_clean_eV": -1.38, "largest_move_of_a_slab_atom_Å": 0.11, "wavenumbers_cm-1": "60 80 96 104 129 161 215 274 311 325 333 357 401 478 561 570 675 777 788 811 828 859 865 891 968 1013 1031 1042 1055 1125 1195 1209 1237 1274 1320 1337 1358 1382 1410 1450 2473 2861 2891 2954 3134 3136 3147 3158", "poses_and_their_eV_above_it_on_the_structures_mesh": [["Ru to 4 Ru; C to 2 Ru; H to 1 Ru", 0.0], ["Ru to 4 Ru; C to 3 Ru; H to 1 Ru", 0.01], ["Ru to 4 Ru; C to 2 Ru", 0.11], ["Ru to 4 Ru; C to 1 Ru", 0.25], ["Ru to 4 Ru; C to 2 Ru; H to 1 Ru", 0.27]], "structure_Å": "Ru1 0.00 0.00 1.56; C2 3.60 1.53 1.90; H3 3.85 0.41 1.99; H4 4.57 1.98 2.19; C5 2.53 1.87 2.95; H6 3.05 1.94 3.93; H7 2.12 2.88 2.76; C8 1.39 0.92 3.15; C9 0.03 1.31 3.40; H10 -0.34 2.33 3.39; C11 -0.75 0.14 3.67; H12 -1.81 0.11 3.89; C13 0.13 -0.99 3.57; H14 -0.14 -2.03 3.71; C15 1.44 -0.51 3.25; H16 2.32 -1.13 3.10; Ru(s) 1.24 1.35 -0.28; Ru(s) 1.30 -1.33 -0.24; Ru(s) -1.38 1.45 0.05; Ru(s) -1.37 -1.42 0.07; Ru(s) 3.49 2.71 0.06; Ru(s) 3.55 0.02 0.04"}, "run_times": ["a search for a fragment's poses with the learned potential PET-MAD (72 atoms): 1,174 s on 16 vCPUs (Intel Xeon).", "relaxations with a learned potential, and not DFT (72 atoms): 24 s on one shared H100.", "rev-vdW-DF2 relaxation of a slab, 6 runs (56 to 72 atoms): 27 to 697 s each on 16 vCPUs (AMD EPYC, Intel Xeon).", "rev-vdW-DF2 single point on a slab, with a search for lower electronic states, 4 runs (56 to 72 atoms): 19 to 892 s each on 16 vCPUs (AMD EPYC, Intel Xeon).", "r²SCAN+rVV10 single point on a slab, with a search for lower electronic states, 2 runs (56 to 72 atoms): 134 to 279 s each on 16 vCPUs (AMD EPYC, Intel Xeon).", "optB88-vdW single point on a slab, with a search for lower electronic states, 2 runs (56 to 72 atoms): 45 to 84 s each on 16 vCPUs (AMD EPYC, Intel Xeon).", "RPBE single point on a slab, with a search for lower electronic states, 2 runs (56 to 72 atoms): 65 to 126 s each on 16 vCPUs (Intel Xeon).", "rev-vdW-DF2 force constants of an adsorbate by finite differences in the DFT code, 3 runs (72 atoms): 538 to 995 s each on 16 vCPUs (Intel Xeon)."]}